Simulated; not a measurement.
{"formula": "Sr2SnS4", "space_group": "P2_1/m", "property": "relaxed structure and formation energy", "method": {"name": "r²SCAN+rVV10", "program": "dft"}, "notes": ["A learned potential took the relaxation's first steps, and DFT finished it. No distortion of lower symmetry was looked for, except any that an order of spins or orbitals brings, so the crystal may be unstable against one.", "The values with spin–orbit coupling rest on a further run, with no atom moved. All the others leave it out.", "The hull is built from a list of measured and predicted phases of these elements, in the same method. Most of those were relaxed by a learned potential and then loosely by DFT, which in a few left the potential's cell as it was.", "A label such as Sr1 counts that element's sites, in the structure's order.", "The formation energy is relative to fcc Sr (ferromagnetic in r²SCAN+rVV10, unlike the real metal; the moments lower that metal by about 8 meV per Sr atom), grey Sn and orthorhombic S₈.", "The gap in r²SCAN+rVV10 is typically 20 to 30% too narrow, by our tests."], "structure": {"cell": {"a": 6.954, "b": 6.863, "c": 8.199, "beta": 107.72}, "sites": [["Sr", "2e", 0.2196, 0.25, 0.057], ["Sr", "2e", 0.2487, 0.25, 0.56], ["Sn", "2e", 0.7584, 0.25, 0.1932], ["S", "2e", 0.5654, 0.25, 0.3858], ["S", "2e", 0.5648, 0.25, 0.9003], ["S", "4f", 0.0013, 0.0097, 0.7444]], "relaxed_in": "r²SCAN+rVV10", "before_relaxation": {"source": "a calculated one from the Alexandria database", "space_group": "P2_1/m", "cell": {"a": 7.052, "b": 7.002, "c": 8.277, "beta": 107.61}, "sites": [["Sr", "2e", 0.2169, 0.25, 0.0557], ["Sr", "2e", 0.2454, 0.25, 0.5596], ["Sn", "2e", 0.7525, 0.25, 0.1917], ["S", "2e", 0.5579, 0.25, 0.3822], ["S", "2e", 0.5585, 0.25, 0.9004], ["S", "4f", 0.007, 0.0067, 0.7455]]}}, "values": {"formation_energy_eV_per_atom": -1.614, "energy_above_hull_meV_per_atom": 54, "cohesive_energy_eV_per_atom": 4.42, "band_gap_eV": 2.56, "gap_is_direct": true, "least_direct_gap_eV": 2.56, "density_g_per_cm3": 3.76, "volume_Å3_per_atom": 26.62, "magnetic_order": "none", "formation_energy_with_spin_orbit_eV_per_atom": -1.612, "band_gap_with_spin_orbit_eV": 2.55, "least_direct_gap_with_spin_orbit_eV": 2.55, "dimensions_of_bonding": 3, "is_polar": false, "nearest_neighbours_Å": {"Sn–S": 2.36, "Sr–S": 2.97}, "neighbours": {"Sr1": "8 S (6 at 3.02 to 3.12 and 2 at 3.72 Å) and 2 Sn at 3.57 and 3.70 Å [1 more S at 4.34 Å]", "Sr2": "8 S (6 at 2.97 to 3.13 and 2 at 3.65 Å)", "Sn": "4 S (1 at 2.36, 1 at 2.37 and 2 at 2.39 Å) [SnS₄ tetrahedron, angles 96 to 114°]", "S1": "1 Sn at 2.36 Å and 4 Sr (1 at 2.97, 1 at 3.02 and 2 at 3.65 Å)", "S2": "1 Sn at 2.37 Å and 4 Sr (1 at 2.98, 1 at 3.05 and 2 at 3.72 Å)", "S3": "1 Sn at 2.39 Å and 4 Sr at 3.04 to 3.13 Å"}, "lowest_mixture_of_other_formulas": [{"formula": "SrSnS3", "space_group": "Pnma", "share_of_atoms": 0.714, "formation_energy_eV_per_atom": -1.339, "structure_is_from": "the Materials Project"}, {"formula": "SrS", "space_group": "Fm-3m", "share_of_atoms": 0.286, "formation_energy_eV_per_atom": -2.489, "structure_is_from": "the Materials Project"}], "energy_above_that_mixture_meV_per_atom": 54}, "measured": ["Measured on Sr2SnS4 (orthorhombic): density 3.66 g/cm³ (alternative orthorhombic cell, X-ray density).", "Measured on Sr2SnS4 (orthorhombic): density 3.76 g/cm³ (calculated from X-ray cell).", "Measured on Sr2SnS4 (Ama2): volume 26.61 Å³/atom (diffraction)."], "notes_on_the_results": {"notes": ["Through its 8 S, Sr1 shares faces with 2 Sr, edges with 6 Sr and 4 Sn, and corners with 6 Sr. Through its 8 S, Sr2 shares faces with 2 Sr, edges with 6 Sr and 3 Sn, and corners with 6 Sr and 2 Sn. Through its 4 S, Sn shares edges with 7 Sr, and corners with 2 Sr.", "Another structure of this formula, a measured one (COD 1536641) in space group Ama2, lies 34 meV per atom below the crystal. That structure has a formation energy of −1.648 eV per atom and 26.7 Å³ per atom, and is listed with 14 atoms in its primitive cell. On its own mesh of k-points, that structure's gap is 3.0 eV in r²SCAN+rVV10.", "The relaxed crystal is itself among the listed phases, one built by analogy with a form of Sr₂GeS₄.", "No moments survive from a start with parallel spins.", "The band gap is direct, at Γ."], "on_the_method": {"known_error": "On compounds with a large volume per atom in our tests, it missed measured formation enthalpies by 0.06 eV per atom and volumes by 1.7% on average. Its competing phases and elements may have used any of our builds. Put on one zero, their energies agreed within 0.13 meV per atom in nine of ten, but about one magnetic run in fifty ended in another state."}}, "run_times": {"relaxation_and_ground_state": ["The learned potential PET-MAD, first guess at the structure, which DFT may not use (14 atoms): 9 s on 4 vCPUs (AMD EPYC).", "r²SCAN+rVV10 single point, 2 runs (14 atoms): 13 s (3×3×3 k-mesh) and 23 s (24 k-points, spin-polarised) on 4 vCPUs (Intel Xeon).", "r²SCAN+rVV10 single point (14 atoms, 120 k-points): 9 s on 16 vCPUs (Intel Xeon).", "r²SCAN+rVV10 relaxation (14 atoms, 24 k-points, 6 steps): 15 s on 16 vCPUs (Intel Xeon).", "r²SCAN+rVV10 single point with band energies, 2 runs (14 atoms, 24 k-points): 9 s (bands at 26 k-points) and 19 s (bands at 84 k-points) on 16 vCPUs (Intel Xeon).", "r²SCAN+rVV10+SOC single point with band energies (14 atoms, 3×3×3 k-mesh, bands at 13 k-points): 30 s on 16 vCPUs (Intel Xeon).", "Together these used 25 vCPU-minutes."]}}